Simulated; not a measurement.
{"formula": "NH4BePO4", "space_group": "Pna2_1", "property": "electric field gradients and quadrupole couplings", "method": {"name": "r²SCAN", "program": "dft", "known_error": "In our tests on 74 crystals, 83 quadrupole couplings of various elements lay typically 10% from the measured ones, and within 25% four times in five, though small ones can be far off."}, "notes": ["The gradients are for atoms at rest. Vzz is the tensor's principal value of largest size. A coupling is the size of eQVzz/h, for the isotope's tabulated quadrupole moment Q (Stone, IAEA, INDC(NDS)-0833, 2021). A site's number counts its element's sites in the structure's order.", "Our tests had no ²H, and no ¹⁴N in a molecule. Where water or a CH₃, NH₃ or NH₄ group turns, a measured coupling is an average, and can be far smaller.", "The remaining notes are on the crystal's structure and ground state.", "The gap in r²SCAN is typically 20 to 30% too narrow, by our tests."], "caution": "Some of these results are doubtful; see the notes after them.", "values": {"sites": {"N": {"Vzz_1e21_V_per_m2": -0.57, "asymmetry": 0.91, "Vzz_axis": "at 86° to the line to its nearest atom, an H", "isotope": "14N", "quadrupole_coupling_size_MHz": 0.284, "highest_NQR_line_MHz": 0.278}, "H1": {"Vzz_1e21_V_per_m2": 3.11, "asymmetry": 0.0, "isotope": "2H", "quadrupole_coupling_size_MHz": 0.215, "highest_NQR_line_MHz": 0.161}, "H2": {"Vzz_1e21_V_per_m2": 3.11, "asymmetry": 0.03, "isotope": "2H", "quadrupole_coupling_size_MHz": 0.215, "highest_NQR_line_MHz": 0.163}, "H3": {"Vzz_1e21_V_per_m2": 2.6, "asymmetry": 0.01, "isotope": "2H", "quadrupole_coupling_size_MHz": 0.18, "highest_NQR_line_MHz": 0.136}, "H4": {"Vzz_1e21_V_per_m2": 2.55, "asymmetry": 0.01, "isotope": "2H", "quadrupole_coupling_size_MHz": 0.176, "highest_NQR_line_MHz": 0.132}, "Be": {"Vzz_1e21_V_per_m2": 0.114, "asymmetry": 0.36, "isotope": "9Be", "quadrupole_coupling_size_MHz": 0.146, "highest_NQR_line_MHz": 0.074}, "P": {"Vzz_1e21_V_per_m2": -0.77, "asymmetry": 0.78}, "O1": {"Vzz_1e21_V_per_m2": 9.97, "asymmetry": 0.08, "isotope": "17O", "quadrupole_coupling_size_MHz": 6.17, "highest_NQR_line_MHz": 1.85}, "O2": {"Vzz_1e21_V_per_m2": 9.24, "asymmetry": 0.33, "isotope": "17O", "quadrupole_coupling_size_MHz": 5.72, "highest_NQR_line_MHz": 1.68}, "O3": {"Vzz_1e21_V_per_m2": 9.32, "asymmetry": 0.29, "isotope": "17O", "quadrupole_coupling_size_MHz": 5.77, "highest_NQR_line_MHz": 1.7}, "O4": {"Vzz_1e21_V_per_m2": 9.96, "asymmetry": 0.08, "isotope": "17O", "quadrupole_coupling_size_MHz": 6.16, "highest_NQR_line_MHz": 1.85}}}, "structure": {"cell": {"a": 8.721, "b": 8.588, "c": 4.936}, "sites": [["N", "4a", 0.0039, 0.1946, 0], ["H", "4a", 0.0068, 0.2938, 0.1146], ["H", "4a", 0.01, 0.2251, 0.8001], ["H", "4a", 0.0976, 0.8627, 0.5436], ["H", "4a", 0.0993, 0.1295, 0.0539], ["Be", "4a", 0.1748, 0.4072, 0.4858], ["P", "4a", 0.1841, 0.5855, 0.9862], ["O", "4a", 0.0104, 0.6076, 0.9929], ["O", "4a", 0.2328, 0.455, 0.1833], ["O", "4a", 0.2357, 0.5383, 0.6986], ["O", "4a", 0.2385, 0.2373, 0.5673]], "relaxed_in": "r²SCAN", "starting_structure": "a calculated one from the Materials Project"}, "ground_state": {"method": "r²SCAN", "program": "dft", "energy_above_hull_meV_per_atom": 0, "magnetic_order": "none"}, "notes_on_the_results": {"notes": ["By Löwdin's projections, N's p orbital along the axis of Vzz holds 1.42 electrons, and the two across it 1.40 each on average. These counts move charge from anions to cations, so they compare only between sites with like neighbours, and to about 0.03 electron. In our tests an imbalance of under 0.2 electron followed the gradient poorly.", "Where the asymmetry is near 1, Vzz's sign and axis say little."]}, "run_times": {"this_property": ["r²SCAN single point with electric field gradients (44 atoms, 108 k-points): 17 s on 16 vCPUs (AMD EPYC).", "r²SCAN single point (44 atoms, 108 k-points): 19 s on 16 vCPUs (AMD EPYC).", "Together these used 9.6 vCPU-minutes."]}}